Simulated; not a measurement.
{"formula": "ZrTiZnIn", "space_group": "P4mm", "property": "magnetic ground state among collinear orders", "method": {"name": "r²SCAN", "program": "dft", "known_error": "On metals with no moment on V to Ni or in an f shell in our tests, it told rightly whether a magnet has a net moment or is an antiferromagnet in 4 of 7, gave moments to 7 of 18 that have no magnetic order, and made weak magnets' moments several times too large. Its competing phases and elements may have used any of our builds. Put on one zero, their energies agreed within 0.13 meV per atom in nine of ten, but about one magnetic run in fifty ended in another state."}, "notes": ["The moments are spins alone, and a site's is that within a sphere whose radius is about 0.4 of its atom's shortest bond.", "r²SCAN can give a metal moments that are too large, or that the real one lacks, and can choose the wrong order."], "caution": "Some of these results are doubtful; see the notes after them.", "structure": {"cell": {"a": 3.011, "c": 8.284}, "sites": [["Zr", "1a", 0, 0, 0], ["Ti", "1a", 0, 0, 0.4531], ["Zn", "1b", 0.5, 0.5, 0.2365], ["In", "1b", 0.5, 0.5, 0.715]], "relaxed_in": "r²SCAN", "starting_structure": "a calculated one from the Alexandria database"}, "values": {"magnetic_order": "ferromagnetic", "kind_of_order_is_decided_in_this_method": false, "net_moment_μB_per_formula_unit": 1.23, "magnetisation_T": 0.19, "site_moments_μB": {"Zr": 0.09, "Ti": 0.86}, "spin_polarisation_at_fermi_level_percent": -28, "list_of_orders": [{"order": "parallel spins", "energy_meV_per_magnetic_atom": 0}, {"order": "spins opposed in none of the Ti–Ti pairs at 3.01 Å, none at 4.26 Å and all at 8.27 Å", "energy_meV_per_magnetic_atom": 1.8}, {"order": "spins opposed in 1/4 of the Ti–Ti pairs at 3.01 Å, half at 4.26 Å and none at 8.27 Å", "energy_meV_per_magnetic_atom": 12.9}, {"order": "spins opposed in half of the Ti–Ti pairs at 3.01 Å, all at 4.26 Å and all at 8.27 Å", "energy_meV_per_magnetic_atom": 44}, {"order": "spins opposed in all of the Ti–Ti pairs at 3.01 Å, none at 4.26 Å and none at 8.27 Å (0.5 μB on Ti)", "energy_meV_per_magnetic_atom": 99}]}, "ground_state": {"method": "r²SCAN", "program": "dft", "energy_above_hull_meV_per_atom": 57}, "notes_on_the_results": {"notes": ["By their coarse meshes of k-points, the list's energies can be several meV off.", "The polarisation is averaged over about 0.1 eV, and is negative since it favours the minority spin.", "The magnetic order is undecided, since the lowest states are too close to rank with confidence. One of them has opposed spins and no net moment, and the values are for another.", "This is the lowest state found from nine collinear starts. The list's distances and energies, per Ti, are from rougher runs with fewer k-points, on the structure relaxed from parallel spins. With the two compared states relaxed and with the full k-points, the best other state lies 0.1 meV per Ti higher. The list leaves out further states, from +45 up."]}}